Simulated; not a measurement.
{"material": "Pm-3m HoRh(110) on Cmcm ZrTe₅(010)", "family": "joints between two conductors", "design": {"substrate": "ZrTe5", "film": "HoRh", "fit": 1}, "method": "One abrupt interface between two stoichiometric slabs in vacuum, at 0 K, with the film strained to the substrate. Indices are on the axes of each space group's standard setting. Each crystal was relaxed beforehand in r²SCAN+rVV10 in VASP. The learned potential PET-MAD ranked its faces and endings, and with D3 chose the arrangement, and but for magnetic metals and some other magnets set the film's thinning and inner displacements and each slab's far face, which DFT holds as they are. r²SCAN+rVV10 in our DFT code (PAW, 480 eV, dipole correction) relaxed up to 6 Å on each side of the interface, and the same atoms of each slab alone, for up to three pairs of endings. The values are those of the pair with the highest work of separation less the cost of its two cuts, which is the potential's less what the bare slabs gain in DFT.", "check_against_measurements": {"summary": "The works were compared with published values for 30 pairs. The 6 pairs of solid elements, whose values rest on estimated surface energies, were 0.27 J/m² off (root mean square), but the 24 of a metal on a carbide, nitride or boride, mostly measured as liquid drops and then raised by 28% (the median by which the solid metals' calculated surface energies exceed their liquids' measured surface tensions), were 1.3 J/m² too high on average, and their differences hardly beat predicting none (1.15 against 1.26 J/m²). The work functions of 41 faces, nearly all of elements, were 0.31 eV off, and 0.11 eV too low on average. Works between other compounds, and the distance, are unchecked. About a fifth of the library was added after this comparison: most of its magnets, ordered alloys and semimetals, every crystal of over 24 atoms, and those with Pr, Nd or a noble gas.", "properties": {"work of separation": {"bar": "missed, with an error in a change of 1.18 J/m², against a bar of 0.45 and 1.44 for predicting no change", "least_change_taken_as_resolved": "1.45 J/m²"}, "contact potential": {"bar": "missed, with an error in a change of 0.41 eV, against a bar of 0.30 and 0.82 for predicting no change", "least_change_taken_as_resolved": "0.45 eV"}}}, "warnings": ["The 4f electrons of Ho are held in the core, as for a trivalent atom, by pslibrary's PAW files with an added f projector that was set by agreement with VASP.", "Nothing tests whether the two crystals would react, or whether this interface could be grown. Other faces, endings or oxygen contents can give very different values."], "caution": "Some of these results are doubtful; see the notes after them.", "substrate": {"formula": "ZrTe5", "space_group": "Cmcm", "lattice_lengths_A": [4.016, 14.85, 13.684], "face": "(010)", "cells_in_the_ending": 1, "outer_planes_before_relaxing": "Te₂, ZrTe at 1.6 Å, Te₂ at 2.1 Å", "bare_work_function_eV": 4.55}, "film": {"formula": "HoRh", "space_group": "Pm-3m", "lattice_lengths_A": [3.374, 3.374, 3.374], "face": "(110)", "cells_in_the_ending": 1, "outer_planes_before_relaxing": "HoRh, HoRh at 2.4 Å", "note": "The lattice lengths are the unstrained crystal's, and the bare levels the strained film's.", "bare_work_function_eV": 3.76}, "fit": "10 cells of HoRh(110) on 3 of ZrTe₅(010), with [1-11] along [100], in 164.9 Å² and 172 atoms; the film is strained by +3.1% and −0.7% in the plane and −1.1% along its normal", "values": {"work_of_separation_J_per_m2": 1.45, "shortest_distance_across_A": 2.52, "contact_potential_eV": -0.79}, "standard_errors": {}, "definitions": {"work_of_separation_J_per_m2": "The energy to part the interface into two relaxed slabs, with the film still strained.", "shortest_distance_across_A": "The shortest distance between an atom of the substrate and one of the film.", "contact_potential_eV": "The film's work function less the substrate's, on the bare faces that join."}, "search": ["the learned potential PET-MAD, with D3's dispersion, relaxed 32 placings, and has a work of separation of 1.48 J/m² for this one", "ZrTe₅ ends, before relaxing and in one cell of its face, in Te₂, ZrTe at 1.6 Å, Te₂ at 2.1 Å", "HoRh ends, before relaxing and in one cell of its face, in HoRh, HoRh at 2.4 Å", "the potential has no spin, and was given Y in place of Ho"], "other_endings": [], "bonding": "shortest distance across 2.52 Å (Rh–Te, the film's atom first); contacts within 1.17 times their covalent radii and 0.7 Å of both atoms' shortest: Rh–Te 7.3 per nm² at 2.52–2.97 Å, Ho–Te 10.3 per nm² at 2.88–3.60 Å", "structure": {"cell_A": [[-12.048, 0.0, 0.0], [-4.016, -13.684, 0.0], [0.0, 0.0, 38.4]], "symbols": "Te Te Te Zr Te Te Te Te Zr Te Te Te Te Te Te Zr Te Te Te Te Zr Te Te Te Te Te Te Zr Te Te Te Te Zr Te Te Te Te Te Te Zr Te Te Te Te Zr Te Te Te Te Te Te Zr Te Te Te Te Zr Te Te Te Te Te Te Zr Te Te Te Te Zr Te Te Te Ho Rh Ho Rh Ho Rh Ho Rh Ho Rh Ho Rh Ho Rh Ho Rh Ho Rh Ho Rh Ho Rh Ho Rh Ho Rh Ho Rh Ho Rh Ho Rh Ho Rh Ho Rh Ho Rh Ho Rh Ho Rh Ho Rh Ho Rh Ho Rh Ho Rh Ho Rh Ho Rh Ho Rh Ho Rh Ho Rh Ho Rh Ho Rh Ho Rh Ho Rh Ho Rh Ho Rh Ho Rh Ho Rh Ho Rh Ho Rh Ho Rh Ho Rh Ho Rh Ho Rh Ho Rh Ho Rh Ho Rh Ho Rh Ho Rh Ho Rh", "substrate_atoms": 72, "positions_from_the_learned_potential_A": [[-10.04, -11.65, 6.99], [-10.05, -8.89, 6.98], [-8.03, -3.41, 8.38], [-12.05, -10.26, 8.68], [-10.04, -5.97, 9.07], [-10.05, -0.87, 9.07], [-8.04, -7.73, 10.25], [-8.03, -12.79, 10.25], [-10.04, -3.42, 10.61], [-10.04, -10.25, 10.9], [-8.03, -2.04, 12.3], [-8.03, -4.8, 12.3], [-12.05, -11.64, 14.36], [-12.05, -8.88, 14.36], [-10.07, -3.4, 15.92], [-10.02, -10.26, 15.96], [-12.13, -6.01, 16.54], [-11.99, -0.99, 16.46], [-10.12, -7.88, 17.53], [-10.25, -12.64, 17.65], [-8.08, -3.27, 18.14], [-11.88, -10.01, 19.88], [-10.14, -1.37, 19.52], [-9.77, -5.25, 19.58], [-6.03, -11.65, 6.99], [-6.03, -8.89, 6.98], [-4.02, -3.41, 8.38], [-8.04, -10.26, 8.68], [-6.03, -5.97, 9.07], [-6.03, -0.87, 9.07], [-4.02, -7.73, 10.25], [-4.02, -12.79, 10.25], [-6.02, -3.42, 10.61], [-6.03, -10.25, 10.9], [-4.02, -2.04, 12.3], [-4.02, -4.8, 12.3], [-8.03, -11.64, 14.36], [-8.03, -8.88, 14.36], [-6.04, -3.39, 15.88], [-6.05, -10.23, 16.03], [-8.06, -5.82, 16.37], [-8.05, -0.84, 16.46], [-6.07, -7.63, 17.47], [-5.83, -12.71, 17.64], [-3.98, -3.29, 18.03], [-8.07, -10.17, 18.32], [-5.86, -1.59, 19.81], [-6.02, -4.8, 19.48], [-14.06, -11.65, 6.99], [-14.06, -8.89, 6.98], [-12.05, -3.41, 8.38], [-4.02, -10.26, 8.68], [-2.01, -5.97, 9.07], [-2.01, -0.87, 9.07], [-12.05, -7.73, 10.25], [-12.05, -12.79, 10.25], [-2.01, -3.42, 10.61], [-14.06, -10.25, 10.9], [-12.05, -2.04, 12.3], [-12.05, -4.8, 12.3], [-4.02, -11.64, 14.36], [-4.02, -8.88, 14.36], [-1.93, -3.22, 15.92], [-14.07, -10.23, 15.9], [-4.07, -5.69, 16.34], [-4.02, -0.72, 16.6], [-14.09, -7.87, 17.61], [-14.73, -11.77, 18.07], [-11.92, -3.5, 18.23], [-4.51, -9.3, 19.76], [-1.88, -1.93, 19.55], [-2.03, -5.18, 19.76], [-9.9, -11.5, 31.42], [-12.91, -11.51, 31.18], [-11.91, -10.14, 28.98], [-10.9, -12.88, 29.06], [-9.9, -11.51, 26.58], [-12.91, -11.51, 26.58], [-11.88, -10.11, 24.15], [-10.93, -12.86, 24.11], [-9.73, -11.58, 21.52], [-12.85, -11.38, 21.97], [-7.89, -0.55, 31.42], [-10.9, -0.56, 31.18], [-13.92, -12.87, 28.98], [-8.9, -1.93, 29.06], [-7.89, -0.56, 26.58], [-10.91, -0.56, 26.58], [-13.94, -12.86, 24.2], [-8.88, -1.91, 24.12], [-8.06, -0.43, 21.65], [-11.07, -0.61, 22.01], [-3.88, -11.5, 31.42], [-6.88, -11.51, 31.18], [-5.88, -10.14, 28.98], [-4.88, -12.88, 29.06], [-3.88, -11.51, 26.58], [-6.89, -11.51, 26.58], [-5.88, -10.21, 24.2], [-4.81, -12.87, 24.18], [-3.46, -11.75, 21.24], [-6.93, -11.31, 21.98], [-9.9, -3.29, 31.42], [-12.91, -3.3, 31.18], [-11.91, -1.92, 28.98], [-10.9, -4.66, 29.06], [-9.9, -3.3, 26.58], [-12.91, -3.3, 26.58], [-11.97, -1.93, 24.21], [-10.94, -4.68, 24.13], [-9.9, -3.3, 21.84], [-12.94, -3.32, 21.78], [-1.87, -0.55, 31.42], [-4.88, -0.56, 31.18], [-7.89, -12.87, 28.98], [-2.87, -1.93, 29.06], [-1.87, -0.56, 26.58], [-4.88, -0.56, 26.58], [-7.96, -12.8, 24.25], [-2.93, -1.88, 24.14], [-2.02, -0.27, 21.91], [-4.98, -0.54, 22.05], [-11.91, -6.03, 31.42], [-2.87, -6.03, 31.18], [-1.87, -4.66, 28.98], [-12.91, -7.4, 29.06], [-11.91, -6.03, 26.58], [-2.87, -6.03, 26.58], [-1.84, -4.64, 24.19], [-12.9, -7.4, 24.15], [-11.81, -6.13, 21.69], [-2.79, -6.02, 22.12], [-3.88, -3.29, 31.42], [-6.88, -3.3, 31.18], [-5.88, -1.92, 28.98], [-4.88, -4.66, 29.06], [-3.88, -3.3, 26.58], [-6.89, -3.3, 26.58], [-5.94, -1.93, 24.17], [-4.84, -4.66, 24.19], [-3.88, -3.29, 21.69], [-6.91, -3.34, 21.75], [-13.92, -8.77, 31.42], [-4.88, -8.77, 31.18], [-3.88, -7.4, 28.98], [-14.92, -10.14, 29.06], [-13.92, -8.77, 26.58], [-4.88, -8.77, 26.58], [-3.83, -7.46, 24.31], [-14.9, -10.16, 24.09], [-14.09, -8.68, 21.6], [-5.09, -8.75, 22.17], [-5.89, -6.03, 31.42], [-8.89, -6.03, 31.18], [-7.89, -4.66, 28.98], [-6.89, -7.4, 29.06], [-5.89, -6.03, 26.58], [-8.9, -6.03, 26.58], [-7.87, -4.66, 24.23], [-6.93, -7.45, 24.22], [-5.77, -6.18, 21.99], [-8.75, -6.09, 22.01], [-7.89, -8.77, 31.42], [-10.9, -8.77, 31.18], [-9.9, -7.4, 28.98], [-8.9, -10.14, 29.06], [-7.89, -8.77, 26.58], [-10.91, -8.77, 26.58], [-9.86, -7.4, 24.21], [-8.89, -10.1, 24.09], [-7.96, -8.7, 21.43], [-10.79, -8.81, 21.97]], "relaxed_positions_A": [[-10.04, -11.65, 6.99], [-10.05, -8.89, 6.98], [-8.03, -3.41, 8.38], [-12.05, -10.26, 8.68], [-10.04, -5.97, 9.07], [-10.05, -0.87, 9.07], [-8.04, -7.73, 10.25], [-8.03, -12.79, 10.25], [-10.04, -3.42, 10.61], [-10.04, -10.25, 10.9], [-8.03, -2.04, 12.3], [-8.03, -4.8, 12.3], [-12.05, -11.64, 14.36], [-12.05, -8.88, 14.36], [-10.04, -3.34, 16.02], [-10.06, -10.33, 16.02], [-11.84, -5.93, 16.56], [-12.13, -0.92, 16.33], [-10.09, -7.95, 17.62], [-11.99, -11.83, 17.85], [-8.02, -2.98, 18.22], [-12.05, -9.59, 20.0], [-10.28, -1.07, 19.48], [-9.6, -5.1, 19.57], [-6.03, -11.65, 6.99], [-6.03, -8.89, 6.98], [-4.02, -3.41, 8.38], [-8.04, -10.26, 8.68], [-6.03, -5.97, 9.07], [-6.03, -0.87, 9.07], [-4.02, -7.73, 10.25], [-4.02, -12.79, 10.25], [-6.02, -3.42, 10.61], [-6.03, -10.25, 10.9], [-4.02, -2.04, 12.3], [-4.02, -4.8, 12.3], [-8.03, -11.64, 14.36], [-8.03, -8.88, 14.36], [-6.23, -3.31, 15.75], [-6.05, -10.23, 16.05], [-7.87, -5.69, 16.36], [-8.2, -0.61, 16.39], [-6.09, -7.57, 17.45], [-6.12, -12.88, 17.37], [-4.12, -3.06, 17.69], [-8.17, -10.37, 18.44], [-5.92, -1.19, 19.6], [-5.87, -4.55, 19.42], [-14.06, -11.65, 6.99], [-14.06, -8.89, 6.98], [-12.05, -3.41, 8.38], [-4.02, -10.26, 8.68], [-2.01, -5.97, 9.07], [-2.01, -0.87, 9.07], [-12.05, -7.73, 10.25], [-12.05, -12.79, 10.25], [-2.01, -3.42, 10.61], [-14.06, -10.25, 10.9], [-12.05, -2.04, 12.3], [-12.05, -4.8, 12.3], [-4.02, -11.64, 14.36], [-4.02, -8.88, 14.36], [-1.86, -3.4, 15.94], [-14.05, -10.29, 16.04], [-3.87, -5.69, 16.33], [-4.48, -0.49, 16.41], [-13.98, -7.66, 17.45], [-15.92, -10.82, 18.2], [-11.88, -3.41, 18.29], [-3.99, -8.14, 20.0], [-2.03, -1.89, 19.43], [-1.7, -5.14, 20.14], [-9.93, -11.41, 31.31], [-12.94, -11.42, 31.07], [-11.94, -10.05, 28.87], [-10.93, -12.79, 28.95], [-9.93, -11.42, 26.48], [-12.94, -11.42, 26.48], [-11.87, -10.09, 24.18], [-10.96, -12.79, 24.05], [-9.81, -11.5, 21.44], [-12.82, -11.29, 21.98], [-7.92, -0.46, 31.31], [-10.93, -0.47, 31.07], [-13.94, -12.78, 28.87], [-8.92, -1.84, 28.95], [-7.92, -0.47, 26.48], [-10.93, -0.47, 26.48], [-13.99, -12.77, 24.12], [-8.91, -1.78, 24.05], [-8.1, -0.3, 21.59], [-11.21, -0.29, 21.93], [-3.91, -11.41, 31.31], [-6.91, -11.42, 31.07], [-5.91, -10.05, 28.87], [-4.91, -12.79, 28.95], [-3.91, -11.42, 26.48], [-6.92, -11.42, 26.48], [-5.94, -10.11, 24.18], [-4.88, -12.75, 24.12], [-3.79, -11.26, 21.45], [-6.98, -11.27, 22.0], [-9.93, -3.2, 31.31], [-12.94, -3.21, 31.07], [-11.94, -1.84, 28.87], [-10.93, -4.58, 28.95], [-9.93, -3.21, 26.48], [-12.94, -3.21, 26.48], [-12.0, -1.83, 24.12], [-10.95, -4.56, 24.06], [-9.98, -3.09, 21.73], [-12.85, -3.05, 21.63], [-1.9, -0.46, 31.31], [-4.9, -0.47, 31.07], [-7.92, -12.78, 28.87], [-2.9, -1.84, 28.95], [-1.9, -0.47, 26.48], [-4.91, -0.47, 26.48], [-8.0, -12.74, 24.18], [-2.93, -1.82, 24.03], [-2.01, -0.18, 21.79], [-5.0, -0.45, 21.95], [-11.94, -5.94, 31.31], [-2.9, -5.94, 31.07], [-1.9, -4.57, 28.87], [-12.94, -7.31, 28.95], [-11.94, -5.94, 26.48], [-2.9, -5.94, 26.48], [-1.88, -4.6, 23.93], [-12.82, -7.26, 24.17], [-11.51, -6.16, 21.72], [-3.4, -6.19, 21.87], [-3.91, -3.2, 31.31], [-6.91, -3.21, 31.07], [-5.91, -1.84, 28.87], [-4.91, -4.58, 28.95], [-3.91, -3.21, 26.48], [-6.92, -3.21, 26.48], [-5.95, -1.83, 24.07], [-4.89, -4.55, 24.09], [-3.95, -3.17, 21.57], [-6.95, -3.1, 21.63], [-13.95, -8.68, 31.31], [-4.9, -8.68, 31.07], [-3.9, -7.31, 28.87], [-14.95, -10.05, 28.95], [-13.95, -8.68, 26.48], [-4.91, -8.68, 26.48], [-3.94, -7.34, 24.26], [-14.96, -10.08, 24.13], [-13.91, -8.56, 22.01], [-5.27, -8.64, 22.12], [-5.91, -5.94, 31.31], [-8.92, -5.94, 31.07], [-7.92, -4.57, 28.87], [-6.92, -7.31, 28.95], [-5.91, -5.94, 26.48], [-8.93, -5.94, 26.48], [-7.95, -4.49, 24.15], [-6.98, -7.35, 24.2], [-6.05, -5.99, 21.91], [-8.73, -6.0, 22.0], [-7.92, -8.68, 31.31], [-10.93, -8.68, 31.07], [-9.93, -7.31, 28.87], [-8.92, -10.05, 28.95], [-7.92, -8.68, 26.48], [-10.93, -8.68, 26.48], [-9.83, -7.33, 24.22], [-8.91, -10.05, 24.11], [-7.96, -8.7, 21.35], [-10.66, -8.86, 22.06]], "largest_force_eV_per_A": 0.063}, "notes_on_the_results": {"known_limit": "The crystals have begun to react or mix, which the values include, where atoms have lost at least half of their shortest bonds to their own crystal and are bonded to the other: 1 Te of ZrTe₅ (from Zr to Rh). Where our DFT code holds a lanthanide's 4f shell in the core, it uses pslibrary's PAW files with an added f projector. That projector was set by agreement with VASP, so a repeat in VASP isn't wholly independent.", "warnings": ["The joined cell has rearranged, moving an atom of Te in ZrTe₅ by 2.8 Å, and another search could end elsewhere."]}, "run_times": ["structure search with the learned potential PET-MAD and D3 (172 atoms): 269 s on 16 vCPUs (AMD EPYC).", "r²SCAN+rVV10 relaxation of a slab in our DFT code, 3 runs (72 to 172 atoms): 111 to 2,459 s each on 16 vCPUs (AMD EPYC, Intel Xeon).", "r²SCAN+rVV10 single point of a slab in our DFT code, 3 runs (72 to 172 atoms): 47 to 618 s each on 16 vCPUs (AMD EPYC)."]}